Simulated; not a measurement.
{"formula": "ZnMn4O8", "space_group": "R-3m", "property": "altermagnetism and spin splitting", "method": {"name": "r²SCAN+U (U = 1.7 eV on Mn)", "program": "dft", "known_error": "Its classing of a given order agreed with a second analysis for all 137 antiferromagnets in our tests, so it is as sure as the calculated order and structure."}, "notes": ["These values belong to the calculated collinear order, which may well not be the real one, and another order would have others.", "The remaining notes are on the crystal's structure and ground state.", "In our tests on oxides, the gap in r²SCAN with a U missed measured ones by 0.5 eV on average, and was about as often too wide as too narrow.", "r²SCAN+U can choose the wrong magnetic order, or give one to a crystal that really has none."], "caution": "The crystal's structure or ground state is in some doubt; see the notes after the results.", "values": {"is_altermagnet": false, "largest_spin_moment_within_a_sphere_μB": 4.14}, "structure": {"cell": {"a": 5.863, "c": 14.855}, "sites": [["Zn", "3a", 0, 0, 0], ["Mn", "3b", 0, 0, 0.5], ["Mn", "9d", 0.5, 0, 0.5], ["O", "6c", 0, 0, 0.2316], ["O", "18h", 0.1503, 0.8497, 0.098]], "relaxed_in": "r²SCAN+U (U = 1.7 eV on Mn)", "starting_structure": "a calculated one from the Alexandria database"}, "ground_state": {"method": "r²SCAN+U", "program": "dft", "energy_above_hull_meV_per_atom": 102, "magnetic_order": "antiferromagnetic", "kind_of_order_is_decided_in_this_method": false}, "notes_on_the_results": {"notes": ["In the calculated order, spins are opposed in all of the Mn1–Mn2 pairs at 2.93 Å and in none of the Mn2–Mn2 pairs at 2.93 Å. An element's sites are numbered as they come in the structure. The real crystal's pattern can be another.", "It isn't an altermagnet, since a translation takes one spin's atoms to the other's, which makes the two spins' bands the same at every k-point. None of the orders that were searched is one.", "The remaining notes are on the crystal's structure and ground state.", "Learned potentials relaxed some other structures of this formula and put them higher, and DFT didn't calculate them, so one may still be lower.", "The magnetic order is undecided, since the lowest states are too close to rank with confidence.", "The gap depends on the order: in r²SCAN+U and on the same k-points, another state, with a net moment of 4.0 μB per formula unit, has no gap."]}}